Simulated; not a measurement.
{"formula": "Sc4Ni2PtAu", "space_group": "R-3m", "property": "relaxed structure and formation energy", "method": {"name": "r²SCAN", "program": "dft", "known_error": "On magnetic metals in our tests, it missed measured formation enthalpies by 0.08 eV per atom and volumes by 2% on average. Its competing phases and elements may have used any of our builds. Put on one zero, their energies agreed within 0.13 meV per atom in nine of ten, but about one magnetic run in fifty ended in another state."}, "notes": ["A learned potential took the relaxation's first steps, and DFT finished it. No distortion of lower symmetry was looked for, except any that an order of spins or orbitals brings, so the crystal may be unstable against one.", "The values with spin–orbit coupling rest on a further run, with no atom moved and the spins started along c. All the others leave it out.", "The hull is built from a list of measured and predicted phases of these elements, in the same method. Most of those were relaxed by a learned potential and then loosely by DFT, which in a few left the potential's cell as it was.", "In our tests the cohesive energies of 22 transition metals missed by 0.4 eV per atom on average, and a compound carries its elements' errors in proportion.", "The states at the Fermi level are averaged over about 0.1 eV.", "A label such as Sc1 counts that element's sites, in the structure's order.", "The formation energy is relative to hcp Sc (ferromagnetic in r²SCAN, unlike the real metal; the moments lower that metal by about 40 meV per Sc atom), ferromagnetic fcc Ni, fcc Pt and fcc Au.", "Our list of phases has no other structure of this formula, so none was compared."], "caution": "Some of these results are doubtful; see the notes after them.", "values": {"formation_energy_eV_per_atom": -0.766, "energy_above_hull_meV_per_atom": 24, "cohesive_energy_eV_per_atom": 5.08, "band_gap_eV": 0.0, "states_at_fermi_level_per_eV_per_atom": 0.57, "unenhanced_sommerfeld_coefficient_mJ_per_K2_per_mol_of_atoms": 1.34, "density_g_per_cm3": 8.33, "volume_Å3_per_atom": 17.18, "magnetic_order": "antiferromagnetic", "kind_of_order_is_decided_in_this_method": false, "net_moment_μB_per_formula_unit": 0.0, "formation_energy_with_spin_orbit_eV_per_atom": -0.776, "band_gap_with_spin_orbit_eV": 0.0, "states_at_fermi_level_with_spin_orbit_per_eV_per_atom": 0.56, "dimensions_of_bonding": 3, "is_polar": false, "nearest_neighbours_Å": {"Sc–Ni": 2.72, "Sc–Pt": 2.77, "Sc–Au": 2.83}, "neighbours": {"Sc1": "1 Pt at 2.77 Å, 4 Ni (3 at 2.82 and 1 at 2.94 Å), 3 Au at 2.83 Å and 6 Sc (3 at 3.24 and 3 at 3.31 Å)", "Sc2": "4 Ni (1 at 2.72 and 3 at 2.80 Å), 3 Pt at 2.80 Å, 1 Au at 2.86 Å and 6 Sc (3 at 3.21 and 3 at 3.24 Å)", "Ni": "8 Sc at 2.72 to 2.94 Å, 3 Pt at 3.22 Å and 3 Au at 3.29 Å", "Pt": "8 Sc (2 at 2.77 and 6 at 2.80 Å) and 6 Ni at 3.22 Å", "Au": "8 Sc (6 at 2.83 and 2 at 2.86 Å) and 6 Ni at 3.29 Å"}, "lowest_mixture_of_other_formulas": [{"formula": "ScNi2", "space_group": "Fd-3m", "share_of_atoms": 0.375, "formation_energy_eV_per_atom": -0.488, "structure_is_from": "the Materials Project"}, {"formula": "Sc2Pt", "space_group": "Pnma", "share_of_atoms": 0.375, "formation_energy_eV_per_atom": -1.047, "structure_is_from": "the Materials Project"}, {"formula": "ScAu", "space_group": "Cmcm", "share_of_atoms": 0.25, "formation_energy_eV_per_atom": -0.86, "structure_is_by_analogy": true}], "energy_above_that_mixture_meV_per_atom": 24}, "structure": {"cell": {"a": 4.591, "c": 22.582}, "sites": [["Sc", "6c", 0, 0, 0.1227], ["Sc", "6c", 0, 0, 0.3734], ["Ni", "6c", 0, 0, 0.2527], ["Pt", "3a", 0, 0, 0], ["Au", "3b", 0, 0, 0.5]], "relaxed_in": "r²SCAN", "before_relaxation": {"source": "a calculated one from the Alexandria database", "space_group": "R-3m", "cell": {"a": 4.625, "c": 22.722}, "sites": [["Sc", "6c", 0, 0, 0.1226], ["Sc", "6c", 0, 0, 0.3731], ["Ni", "6c", 0, 0, 0.2518], ["Pt", "3a", 0, 0, 0], ["Au", "3b", 0, 0, 0.5]]}}, "notes_on_the_results": {"notes": ["The ScAu in the mixture lies 5 meV per atom below a measured form, which is in space group Pm-3m (COD 1510291).", "The magnetic order is undecided, since the lowest states are too close to rank with confidence. Only some starts reach its moments, and DFT often gives such a metal moments that the real one lacks, so this one's may not be real."]}, "run_times": {"relaxation_and_ground_state": ["The learned potential PET-OMat, first guess at the structure, which DFT may not use (8 atoms): 7 s on 4 vCPUs (AMD EPYC).", "r²SCAN single point, 9 runs: from 6 s (8 atoms, 256 k-points, light settings) to 37 s (16 atoms, 128 k-points, spin-polarised, light settings) on 4 vCPUs (AMD EPYC), summing to 3.0 min.", "r²SCAN single point, 5 runs (spin-polarised): from 17 s to 23 s (both of those: 16 atoms, 128 k-points, light settings) on 16 vCPUs (AMD EPYC), summing to 97 s.", "r²SCAN relaxation, 2 runs (8 atoms, 256 k-points, spin-polarised, 4 steps): 11 to 12 s each on 16 vCPUs (AMD EPYC).", "r²SCAN single point with band energies (8 atoms, 864 k-points, bands at 154 k-points, spin-polarised): 35 s on 16 vCPUs (AMD EPYC).", "r²SCAN single point with density of states, 2 runs (8 atoms, 196 k-points, 1,568-point k-mesh for the density of states, spin-polarised): 20 to 21 s each on 16 vCPUs (AMD EPYC).", "r²SCAN+SOC single point with density of states (8 atoms, 196 k-points, 1,568-point k-mesh for the density of states): 67 s on 16 vCPUs (AMD EPYC).", "Together these used 83 vCPU-minutes."]}}